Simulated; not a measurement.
{"formula": "C4H5N9Zn", "space_group": "P2_1/c", "property": "band gap under pressure", "method": {"name": "r²SCAN+rVV10, from cells of slightly less and more volume with the shape and atoms relaxed, at 0 K", "program": "dft", "known_error": "In our tests of r²SCAN on nine mostly stiff crystals without moments, the gap's dE/d ln V was on average 1.0 eV from the measured one and its dE/dP 7 meV per GPa, though a soft crystal's error per GPa can be many times that."}, "notes": ["Its molecules, chains or layers are only weakly bound to one another, so the modulus, and any slope per GPa, is rough.", "The remaining notes are on the crystal's structure and ground state.", "The gap in r²SCAN+rVV10 is typically 20 to 30% too narrow, by our tests."], "values": {"gap_slope_with_pressure_meV_per_GPa": -79.3, "gap_slope_with_log_volume_eV": 1.02, "least_direct_gap_slope_with_log_volume_eV": 1.21, "hydrostatic_bulk_modulus_GPa": 12.9}, "structure": {"cell": {"a": 7.669, "b": 13.681, "c": 10.192, "beta": 129.6}, "sites": [["Zn", "4e", 0.0185, 0.1363, 0.4586], ["C", "4e", 0.016, 0.7462, 0.7954], ["C", "4e", 0.2111, 0.6958, 0.8259], ["C", "4e", 0.4375, 0.571, 0.3167], ["C", "4e", 0.4578, 0.6633, 0.4025], ["N", "4e", 0.0784, 0.2287, 0.634], ["N", "4e", 0.0969, 0.1818, 0.3172], ["N", "4e", 0.246, 0.5472, 0.1635], ["N", "4e", 0.2548, 0.2085, 0.2075], ["N", "4e", 0.2819, 0.0418, 0.6305], ["N", "4e", 0.2647, 0.1548, 0.316], ["N", "4e", 0.3088, 0.7383, 0.2748], ["N", "4e", 0.4104, 0.5002, 0.6224], ["N", "4e", 0.4871, 0.0699, 0.7587], ["H", "4e", 0.1506, 0.6304, 0.7458], ["H", "4e", 0.3324, 0.671, 0.9583], ["H", "4e", 0.3954, 0.721, 0.7493], ["H", "4e", 0.3651, 0.1854, 0.0093], ["H", "4e", 0.4034, 0.6481, 0.477]], "relaxed_in": "r²SCAN+rVV10", "starting_structure": "a measured one from the Crystallography Open Database"}, "ground_state": {"method": "r²SCAN+rVV10", "program": "dft", "energy_above_hull_meV_per_atom": 242, "band_gap_eV": 4.32, "magnetic_order": "none"}, "notes_on_the_results": {"notes": ["With 2% less and more volume (steps of 0.02 in ln V), and the shape and atoms relaxed, the pressure changes by +0.27 and −0.24 GPa, which is a bulk modulus of 12.9 GPa. Each 1% of volume changes a by 0.13%, b by 0.42% and c by 0.00%, and the angles too.", "The r²SCAN+rVV10 gap changes by −22 meV when squeezed and by +19 meV when stretched, so dE/d ln V is 1.02 eV and dE/dP is −79.3 meV per GPa.", "The least direct gap changes by −27 meV when squeezed and by +22 meV when stretched, so its dE/d ln V is 1.21 eV and its dE/dP is −93.6 meV per GPa.", "The remaining notes are on the crystal's structure and ground state.", "Its volume ends 7% smaller than in the measured structure from which it began. The calculation leaves out thermal and zero-point expansion."]}, "run_times": {"this_property": ["r²SCAN+rVV10 relaxation in a fixed cell, 9 runs (76 atoms, 48 k-points): from 23 s (1 step) to 99 s (10 steps) on 16 vCPUs (AMD EPYC), summing to 9.8 min.", "r²SCAN+rVV10 single point with band energies, 3 runs (76 atoms, 12 k-points, bands at 40 k-points): 21 to 34 s each on 16 vCPUs (AMD EPYC), summing to 84 s.", "Together these used 3.0 vCPU-hours."]}}